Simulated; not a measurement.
{"material": "amorphous Zn₆₆Al₃₄ oxide", "family": "amorphous oxide semiconductors", "design": {"base": "Zn", "second": "Al", "second_percent": 34, "third": null, "third_percent": 0, "fourth": null, "fourth_percent": 0}, "nominal_atomic_percent": {"Al": 15.67, "O": 53.92, "Zn": 30.41}, "method": "One cell of this glass, which learned potentials quenched from the melt and DFT then relaxed. One cell's values scatter about the glass's. Springs kept the hot anions from pairing. So fast a quench leaves more disorder than a real glass has, and the composition may really crystallise or unmix. VASP then calculated the cells in r²SCAN+rVV10 at one k-point, without spin. A cell counts as relaxed if no force is over 0.15 eV/Å. A learned potential proposes how the ions follow a strain or a field, and directions in which it slides are pinned. That can leave one cell's modulus a fifth too high. The moduli are Voigt's averages, an upper bound. Neighbours are counted within 1.32 times the cation's usual distance to its three nearest anions, and their means are over the cations. The mean bond length averages each kind of bond's median. The formation energy is from the elements' crystals and molecules, whose runs had their own cutoff and k-meshes, with no correction. The electrons' responses are plain r²SCAN's. The spectrum is of independent electrons on a finer mesh, with the empty bands raised by HSE06's shift. Tauc's line is fitted where α is 30,000 to 200,000 per cm, and no gap is given where it ends well below the cells' lowest transitions. The index is at 633 nm, from ε∞ in a finite field, with that spectrum's dispersion.", "check_against_measurements": {"summary": "Against measurements on dense films and bulk glasses of oxides and oxynitrides, this method's mean error, and its root-mean-square error in a change, were: density 1% low and 5% (45 cases); Young's modulus 18% low and 21% (29 cases); index 1% high and 3% (34 cases); dielectric constant κ 3% low and 37% (76 cases); Tauc gap 13% low and 23% (31 cases, and 1 with no value). Over amorphous materials of all sorts, they were 1% high and 2% for 50 bond lengths, and 1% high and 13% for 53 coordination numbers. No formation energy or thermal conductivity was compared.", "properties": {"density": {"bar": "met", "least_change_taken_as_resolved": "12%"}, "Young's modulus": {"bar": "missed, with an error in a change of 21% (23% among films), against a bar of 11% and 64% for predicting no change", "least_change_taken_as_resolved": "26%"}, "refractive index": {"bar": "missed, with an error in a change of 4.1% among films, against a bar of 3.5% and 19% for predicting no change", "least_change_taken_as_resolved": "7%"}, "dielectric constant κ": {"bar": "missed, with an error in a change of 37% (45% among films), against a bar of 15% and 90% for predicting no change", "least_change_taken_as_resolved": "57%"}, "mean bond length": {"bar": "missed, with an error in a change of 2.7% among films, against a bar of 2% and 22% for predicting no change", "least_change_taken_as_resolved": "4%"}, "mean coordination number": {"bar": "missed, with an error in a change of 13% (15% among films), against a bar of 10% and 69% for predicting no change", "least_change_taken_as_resolved": "17%"}}}, "atoms_in_the_cell": {"Al": 16, "O": 55, "Zn": 31}, "density_g_per_cm3": 4.694, "youngs_modulus_gpa": 117.491, "mean_coordination": 4.298, "mean_bond_length_angstrom": 1.922, "formation_energy_ev_per_atom": -2.208, "bulk_modulus_gpa": 122.56, "shear_modulus_gpa": 43.832, "failures": [], "structure_from_the_learned_potential": {"cubic_cell_side_angstrom": 10.584, "positions_angstrom": {"Al": [[4.296, 2.722, 10.261], [2.296, 4.78, 0.899], [6.102, 4.66, 8.536], [1.952, 9.949, 9.188], [6.412, 7.786, 8.726], [4.4, 6.26, 3.759], [6.527, 8.005, 5.73], [2.851, 4.569, 8.617], [4.233, 9.29, 7.07], [8.569, 6.424, 9.909], [7.486, 2.653, 3.235], [0.238, 10.276, 4.077], [0.741, 4.784, 6.273], [5.974, 0.461, 5.491], [0.551, 10.181, 1.14], [10.147, 0.086, 6.945]], "O": [[4.385, 4.482, 3.922], [1.214, 8.357, 9.244], [9.654, 5.978, 8.556], [1.963, 0.043, 0.246], [0.276, 0.644, 2.559], [9.699, 0.044, 0.209], [4.52, 1.158, 0.462], [6.892, 9.599, 4.978], [2.681, 1.685, 3.264], [0.672, 8.524, 1.659], [5.248, 6.964, 5.099], [3.219, 2.8, 8.827], [9.905, 6.173, 3.329], [5.895, 1.108, 7.123], [2.7, 6.793, 3.822], [0.57, 6.654, 6.012], [4.092, 9.306, 2.059], [1.265, 3.996, 4.728], [5.853, 3.057, 9.507], [9.452, 2.936, 10.415], [5.926, 8.743, 7.314], [6.651, 3.088, 1.638], [9.924, 8.982, 6.922], [4.355, 5.381, 9.127], [2.58, 6.539, 1.003], [4.395, 10.193, 5.566], [0.005, 0.788, 5.414], [7.972, 6.991, 5.616], [8.926, 1.176, 7.678], [3.298, 7.835, 6.906], [6.845, 0.289, 9.966], [3.578, 10.108, 8.506], [5.327, 8.171, 10.1], [9.285, 3.085, 2.823], [9.73, 6.32, 0.647], [9.561, 9.079, 3.838], [7.64, 8.609, 1.759], [1.768, 9.425, 4.324], [7.677, 3.783, 7.941], [5.145, 4.211, 6.922], [1.605, 4.791, 9.855], [0.405, 3.423, 7.572], [7.159, 5.395, 10.114], [3.011, 1.989, 6.03], [7.133, 4.304, 3.9], [7.741, 0.942, 2.444], [6.453, 6.297, 7.795], [9.493, 4.577, 5.898], [3.797, 3.874, 0.906], [2.415, 5.047, 7.021], [5.146, 6.426, 2.134], [0.869, 0.466, 8.219], [6.372, 1.898, 4.514], [8.014, 8.015, 9.423], [1.126, 4.245, 2.048]], "Zn": [[1.175, 5.609, 3.613], [9.787, 4.739, 1.87], [9.939, 1.343, 9.35], [9.109, 2.962, 6.856], [4.244, 6.099, 6.791], [1.744, 2.062, 7.424], [10.412, 4.266, 9.258], [6.385, 1.194, 1.071], [4.314, 6.578, 0.089], [3.078, 3.251, 4.542], [4.965, 10.15, 9.878], [9.362, 1.624, 1.506], [4.485, 2.366, 7.247], [7.809, 9.822, 3.33], [5.365, 4.423, 2.121], [8.082, 9.52, 0.034], [8.269, 5.627, 7.129], [3.304, 0.516, 1.841], [8.531, 5.407, 4.421], [5.71, 8.291, 1.682], [2.879, 0.422, 4.764], [2.533, 8.241, 2.459], [7.585, 3.586, 10.544], [2.091, 7.82, 5.454], [0.225, 7.512, 7.838], [7.09, 1.661, 8.471], [9.458, 7.74, 2.257], [0.935, 7.196, 0.146], [9.67, 7.86, 5.349], [0.787, 2.619, 3.273], [5.892, 3.803, 5.236]]}}, "structure_relaxed_by_dft": {"cubic_cell_side_angstrom": 10.57, "positions_angstrom": {"Al": [[4.284, 2.716, 10.255], [2.292, 4.773, 0.913], [6.089, 4.655, 8.526], [1.95, 9.938, 9.164], [6.405, 7.777, 8.714], [4.394, 6.256, 3.751], [6.516, 7.992, 5.72], [2.841, 4.566, 8.615], [4.229, 9.286, 7.058], [8.552, 6.414, 9.9], [7.483, 2.655, 3.233], [0.239, 10.261, 4.06], [0.732, 4.766, 6.266], [5.979, 0.461, 5.495], [0.546, 10.163, 1.125], [10.134, 0.085, 6.918]], "O": [[4.381, 4.481, 3.915], [1.222, 8.344, 9.237], [9.637, 5.97, 8.549], [1.953, 0.056, 0.232], [0.275, 0.639, 2.542], [9.687, 0.038, 0.194], [4.508, 1.157, 0.465], [6.893, 9.585, 4.984], [2.67, 1.691, 3.26], [0.672, 8.512, 1.654], [5.231, 6.957, 5.099], [3.204, 2.799, 8.825], [9.899, 6.173, 3.322], [5.876, 1.079, 7.134], [2.698, 6.786, 3.819], [0.571, 6.628, 6.004], [4.089, 9.303, 2.044], [1.259, 3.981, 4.728], [5.83, 3.061, 9.495], [9.447, 2.914, 10.404], [5.915, 8.722, 7.302], [6.655, 3.077, 1.632], [9.934, 8.963, 6.899], [4.345, 5.385, 9.1], [2.58, 6.528, 1.017], [4.403, 10.169, 5.545], [0.001, 0.798, 5.387], [7.957, 6.982, 5.597], [8.908, 1.162, 7.65], [3.279, 7.837, 6.911], [6.835, 0.298, 9.962], [3.571, 10.11, 8.485], [5.319, 8.166, 10.081], [9.274, 3.075, 2.831], [9.712, 6.303, 0.648], [9.553, 9.065, 3.829], [7.631, 8.594, 1.762], [1.768, 9.416, 4.31], [7.672, 3.758, 7.954], [5.147, 4.206, 6.915], [1.6, 4.798, 9.853], [0.392, 3.415, 7.568], [7.148, 5.382, 10.114], [3.016, 1.984, 6.027], [7.112, 4.317, 3.866], [7.727, 0.94, 2.448], [6.469, 6.283, 7.795], [9.467, 4.562, 5.884], [3.798, 3.879, 0.906], [2.402, 5.036, 7.017], [5.143, 6.423, 2.128], [0.866, 0.458, 8.189], [6.407, 1.908, 4.543], [8.005, 8.005, 9.41], [1.117, 4.233, 2.052]], "Zn": [[1.176, 5.602, 3.614], [9.765, 4.731, 1.874], [9.93, 1.334, 9.322], [9.083, 2.942, 6.833], [4.212, 6.09, 6.778], [1.743, 2.066, 7.416], [10.396, 4.261, 9.254], [6.361, 1.18, 1.091], [4.297, 6.584, 0.079], [3.077, 3.247, 4.534], [4.953, 10.144, 9.867], [9.34, 1.617, 1.496], [4.484, 2.359, 7.247], [7.803, 9.811, 3.335], [5.382, 4.424, 2.113], [8.07, 9.509, 0.035], [8.262, 5.616, 7.112], [3.272, 0.526, 1.828], [8.515, 5.412, 4.404], [5.707, 8.285, 1.674], [2.888, 0.425, 4.753], [2.531, 8.237, 2.458], [7.578, 3.565, 10.517], [2.086, 7.816, 5.444], [0.24, 7.496, 7.827], [7.083, 1.654, 8.462], [9.439, 7.73, 2.248], [0.937, 7.175, 0.148], [9.666, 7.833, 5.33], [0.762, 2.607, 3.293], [5.89, 3.819, 5.227]]}}, "run_times": ["melt and quench on the learned potential PET-MAD-S 1.6 (with VASP's single points, to correct its pressure), 6 runs (102 atoms): 3,200 to 4,021 s each on 16 vCPUs (AMD EPYC).", "r²SCAN+rVV10 relaxation in VASP, 6 runs (102 atoms): 488 to 2,297 s each on 16 vCPUs (AMD EPYC, Intel Xeon).", "r²SCAN response to a field in VASP, 4 runs (102 atoms): 940 to 2,223 s each on 16 vCPUs (AMD EPYC, Intel Xeon).", "r²SCAN+rVV10 force constants in VASP, 4 runs (102 atoms): 1,220 to 1,595 s each on 16 vCPUs (AMD EPYC, Intel Xeon).", "r²SCAN+rVV10 elastic constants in VASP, 6 runs (102 atoms): 1,533 to 2,705 s each on 16 vCPUs (AMD EPYC).", "HSE06 levels in VASP, 4 runs (102 atoms): 172 to 358 s each on 16 vCPUs (AMD EPYC, Intel Xeon).", "r²SCAN optical spectrum in VASP, 4 runs (102 atoms): 875 to 1,266 s each on 16 vCPUs (AMD EPYC, Intel Xeon)."]}